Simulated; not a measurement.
{"formula": "CsCoNpSe3", "space_group": "Cmcm", "property": "magnetic ordering temperature, exchange couplings and magnons", "method": {"name": "r²SCAN linear response, with a classical Monte Carlo", "program": "The DFT code and UppASD 6.0.2", "known_error": "On insulators it came within a fifth of the measured ordering temperature for 10 of 16 in our first test, but within a quarter for only 3 of 11 in a second, where it gave 0.5 to 5 times the measured one."}, "notes": ["These values belong to the calculated collinear order, which may well not be the real one, and another order would have others.", "The spins are turned slightly, with all the electrons free to relax, and the energy is mapped on E = −Σ J e·e over pairs of unit vectors, so a positive J favours parallel spins.", "The response is on a k-mesh of 48 points, with 252 empty bands and a smearing of 0.05 eV.", "The Curie–Weiss temperature is much rougher than an ordering temperature, and can have the wrong sign where couplings compete.", "The remaining notes are on the crystal's structure and ground state.", "A partly filled 5f shell has several states in r²SCAN, and a calculation can end in one that is up to 0.1 eV per atom above the lowest, with another gap and another ranking of the magnetic orders.", "The ground state's moments on neptunium are the spins alone, without the orbital moments that spin–orbit coupling brings. The real moments on neptunium, and their order, may be quite different, or they may vanish.", "r²SCAN puts the filled 5f levels of neptunium too high and the empty ones too low, so the real gap may be much wider than r²SCAN's.", "r²SCAN+rVV10 can choose the wrong magnetic order, or give one to a crystal that really has none."], "caution": "Some of these results are doubtful; see the notes after them.", "values": {"neel_temperature_K": null}, "structure": {"cell": {"a": 4.096, "b": 15.846, "c": 10.756}, "sites": [["Cs", "4c", 0, 0.2629, 0.25], ["Co", "4c", 0, 0.5395, 0.25], ["Np", "4a", 0, 0, 0], ["Se", "4c", 0, 0.947, 0.25], ["Se", "8f", 0, 0.3802, 0.5604]], "relaxed_in": "r²SCAN+rVV10", "starting_structure": "a calculated one from the Open Quantum Materials Database"}, "ground_state": {"method": "r²SCAN+rVV10", "program": "dft", "energy_above_hull_meV_per_atom": 0, "magnetic_order": "antiferromagnetic"}, "notes_on_the_results": {"notes": ["Because of the f moments of Np, none of the figures below is given as a value.", "In this calculation it is an insulator, with a gap of 0.47 eV. That is judged on a k-mesh, between whose points so narrow a gap may close. Its spins are Co 2.28 and Np 3.37 μB, with what they induce around them. Spin–orbit coupling is left out, and the functional describes the f moments of Np badly, so what follows may be far from the truth.", "The chief couplings in meV, each with the first atom's number of such neighbours and how their spins lie: Co–Np −19.1 (2 at 3.44 Å, opposed), −1.6 (2 at 3.44 Å, parallel); Co–Co −6.6 (2 at 4.10 Å, opposed), −1.5 (2 at 5.52 Å, opposed), +2.4 (2 at 6.87 Å, parallel), +0.1 (2 at 6.87 Å, parallel); Np–Np +6.4 (2 at 4.10 Å, opposed), +2.3 (2 at 5.38 Å, opposed), +0.39 (2 at 8.19 Å, parallel), +0.01 (4 at 8.19 Å, half opposed).", "All of one atom's couplings add up to: Co +53.5, Np +16.1 meV. In such a sum each counts as positive where it favours this order. The model fades them out between 7 and 14 Å, and each sum is of the faded ones, though the chief couplings are given whole. Pairs that the crystal's symmetry relates have different couplings in this order, which no Heisenberg model on a rigid lattice would give. One cause may be that the order strains the cell, so that the pairs' lengths differ from those listed by up to 0.03 Å. The couplings are therefore averaged, and then add up to: Co +20.5, Np −16.9 meV. In the model, parallel spins lie 20 meV per spin above this order, with the structure held.", "Cooled in UppASD, the model ends in another collinear order, 22 meV per spin below this order. That gain is 96.1% of the cooled state's energy. In that state the Co–Np pairs at 3.44 Å that are parallel in this order have a mean cosine of −1.00, and the Co–Co pairs at 4.10 Å that are opposed in this order have a mean cosine of +1.00. That is for the averaged couplings. With those that were calculated, a small turn lowers this order's energy markedly, so a canted state or another order may lie lower.", "In a classical Monte Carlo (UppASD) the cooled state orders at 94 K, against 185 K in mean field. That state isn't the collinear order that was calculated. Couplings from small turns may not hold so far from the calculated order, so they suggest only that turning some spins would lower it. In one direction its order has next to no stiffness, since its layers or chains are hardly coupled or since couplings cancel, and a lone layer or chain of such spins never quite orders. So the Monte Carlo's figure is only an estimate: the temperature at which the order spreads across the finite sample that was simulated, or across one of its layers. Whether and where the real crystal orders would depend on its anisotropy and on quantum fluctuations, which are left out. The Curie–Weiss temperature is −118 K for these classical spins.", "With the same couplings, quantum spins that all had one S would have mean-field and Curie–Weiss temperatures (S + 1)/S times as large as these classical ones. But the model's moments differ in size, and if the real spins do too, no such factor holds.", "The remaining notes are on the crystal's structure and ground state.", "In its magnetic order, a distortion strains the crystal by up to 0.5% and shifts atoms by up to 0.02 Å, which is averaged out in the structure that is given.", "The ground state's band edges weren't searched for again with spin–orbit coupling, so its gap with that may be too wide."]}, "run_times": {"this_property": ["r²SCAN single point (24 atoms, 24 k-points, spin-polarised, light settings): 2.6 min on 16 vCPUs (Intel Xeon).", "r²SCAN single point with exchange couplings (24 atoms, 48 k-points, spin-polarised): 39 min on 32 vCPUs (Intel Xeon).", "UppASD, classical Heisenberg Monte Carlo temperature scan with the model's ground state (8 spins and 536 couplings per cell, supercells of some thousands of spins): 55 s on 16 vCPUs (AMD EPYC).", "Together these used 22 vCPU-hours."]}}